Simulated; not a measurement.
{"formula": "Ac2NiRhO6", "space_group": "P2_1/c", "property": "refractive index and optical absorption", "method": {"name": "r²SCAN+U by independent particles, moved to HSE06's gap, without excitons, local fields, phonons or spin–orbit coupling", "program": "dft", "known_error": "We have no test on magnets, and in our tests on 54 other crystals with direct gaps over 1.2 eV, it missed the refractive index measured below the gap by 3% on average."}, "notes": ["Spin–orbit coupling, which is left out, may change the gap and this spectrum.", "The onsets share the error of HSE06's gap. In our tests on 44 magnetic insulators of 3d metals, HSE06 missed the measured gap, mostly an edge of absorption, by 0.7 eV on average, and was usually too wide.", "The remaining notes are on the crystal's structure and ground state.", "The magnetic orders were compared without spin–orbit coupling, which is strong on Rh, and can change which is lowest.", "r²SCAN+U can choose the wrong magnetic order, or give one to a crystal that really has none."], "caution": "Some of these results are doubtful; see the notes after them.", "values": {"refractive_index_at_long_wavelengths": 2.56, "electronic_permittivity": 6.58, "refractive_index_at_589_nm": 2.64, "refractive_index_at_589_nm_by_polarisation": {"at 17° from c": 1.88, "along b": 2.15, "at 53° from a": 3.6}, "birefringence_at_long_wavelengths": 0.129, "birefringence_at_589_nm": 1.72, "abbe_number": null, "onset_of_direct_absorption_at_1_per_μm_eV": 1.69, "onset_above_band_gap_eV": 0.11, "onset_of_direct_absorption_at_10_per_μm_eV": 1.73, "direct_absorption_at_589_nm_per_μm": 21, "efficiency_of_an_ideal_solar_cell_0.5_μm_thick_by_direct_absorption_percent": 25.0}, "structure": {"cell": {"a": 5.721, "b": 5.636, "c": 9.81, "beta": 126.02}, "sites": [["Ni", "2a", 0, 0, 0], ["Rh", "2d", 0.5, 0, 0.5], ["Ac", "4e", 0.2529, 0.02, 0.7492], ["O", "4e", 0.1926, 0.0028, 0.2537], ["O", "4e", 0.2626, 0.7262, 0.036], ["O", "4e", 0.3078, 0.2322, 0.0304]], "relaxed_in": "r²SCAN+U (U = 2.4 eV on Ni)", "starting_structure": "a calculated one from the Alexandria database"}, "ground_state": {"method": "r²SCAN+U", "program": "dft", "energy_above_hull_meV_per_atom": 0, "magnetic_order": "antiferromagnetic"}, "notes_on_the_results": {"notes": ["Every transition is moved up by 1.40 eV, which makes the least direct gap 1.69 eV, as in HSE06. The band gap in HSE06 is 1.58 eV, and without phonons nothing is absorbed between the two.", "The transition across r²SCAN+U's least direct gap is forbidden or nearly so: its Kane energy 2|p|²/m is under 0.01 eV. No transition at that point up to 3.0 eV higher has a mean Kane energy of 1 eV. But absorption is strong just above that gap, so the transition across the least direct gap doesn't describe the edge.", "Up to 9 eV, the mean ε₂, smoothed by 0.1 eV, has 5 peaks, of which the lowest in energy and the most prominent are 6.9 at 1.8 eV, 2.7 at 3.8 eV, 6.2 at 5.3 eV and 3.2 at 7.0 eV.", "Light of 589 nm lies above the direct gap, so the index there is the real part of a complex one, which we haven't tested and which can change fast with the wavelength. The mean index rises by 0.2020 from 656 to 486 nm, for an Abbe number of 7.9, which doesn't count, since the crystal absorbs at or near those wavelengths.", "Sunlight (AM1.5G) offers 26.3 mA/cm² above the band gap of 1.58 eV, of which a film 500 nm thick on a mirror, with no reflection at its front, absorbs 21.3 by direct transitions. With only the radiative loss of a perfect absorber with that gap, a film's efficiency would be 25.0%. That is as uncertain as the absorption near the edge.", "The shift exceeds the gap that it corrects, so the strength of the absorption near the edge is uncertain. Where that absorption is strong, the index is uncertain too, even at long wavelengths. In a magnet one shift for all transitions is crude, and those within an ion's own shell, which colour many such crystals, are missing. Its magnetic order, with its orbitals, has less symmetry than the given structure, and so adds to any difference between polarisations. Domains, or warmth, would average that part out.", "HSE06 can hold up moments and open a false gap in a compound of a 4d or 5d metal that is really a metal, as many ruthenates and molybdates are.", "The remaining notes are on the crystal's structure and ground state.", "In its magnetic order, a distortion shifts atoms by up to 0.01 Å, which is averaged out in the structure that is given.", "The ground state's band edges weren't searched for again with spin–orbit coupling, so its gap with that may be too wide.", "The crystal has moments on Rh, which has no U, and in our tests on such compounds so narrow a gap in r²SCAN+U was typically a seventh of HSE06's."]}, "run_times": {"this_property": ["HSE06 single point with band energies (40 atoms, 12 k-points, bands at 3 k-points, spin-polarised): 5.0 min on 32 vCPUs (Intel Xeon).", "r²SCAN+U single point with independent-particle optics (40 atoms, 180 k-points, 249 empty bands, k·p interpolation between the k-points, spin-polarised): 4.0 h on 32 vCPUs (Intel Xeon).", "r²SCAN+U single point with independent-particle optics (40 atoms, 180 k-points, 1 k-point for the optics, 182 empty bands, spin-polarised): 14 min on 16 vCPUs (Intel Xeon).", "Together these used 133 vCPU-hours."]}}